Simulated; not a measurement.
{"series": "Exchange of F in MF3 with H2O, in the gas", "what_changes": "the central atom, M", "about": "These values are gathered from the members' own records, and the series may have further members that aren't given here. A pair of members is compared in the methods that have both. The methods disagree on it if two put it in opposite orders, each by more than any stated margin, and it's otherwise too close to tell if one is within that margin. Signs are counted likewise. A percentage is null where the mean size is within the margin. Agreement between methods doesn't show that they're right.", "quantities": [{"quantity": "the reaction's enthalpy at 298 K, in kJ/mol", "methods_and_checks": ["Single points, in Gaussian bases, on PBE0-D3(BJ) structures, with shared vibrational and spin–orbit terms. CCSD(T) is in a triple-zeta basis, with MP2's correction to quadruple zeta. A member may never have been made. The check that follows covers only the members that are marked as within it. On 30 measured exchange enthalpies (nearly all the mean, per ligand, of replacing all of a centre's halides, methyls or hydrides with HF or water), ωB97M-V is off by a mean of 5 kJ/mol (11%), and passes the marks that were set beforehand."], "members": [{"member": "ScF3", "ωB97M-V": 50.4, "PBE0-D3(BJ)": 51.0, "r²SCAN-D4": 54.8, "ωB97M(2)": 49.9, "CCSD(T)": 44.7}, {"member": "YF3", "ωB97M-V": 53.6, "PBE0-D3(BJ)": 54.4, "r²SCAN-D4": 57.6, "ωB97M(2)": 53.1, "CCSD(T)": 49.0}, {"member": "LaF3", "ωB97M-V": 61.2, "PBE0-D3(BJ)": 61.4, "r²SCAN-D4": 65.3, "ωB97M(2)": 59.9, "CCSD(T)": 55.7}, {"member": "BF3", "note": "It's within the check.", "ωB97M-V": 9.2, "PBE0-D3(BJ)": 7.7, "r²SCAN-D4": 10.8, "ωB97M(2)": 9.1, "CCSD(T)": 10.0}, {"member": "AlF3", "ωB97M-V": 37.8, "PBE0-D3(BJ)": 36.8, "r²SCAN-D4": 39.1, "ωB97M(2)": 38.1, "CCSD(T)": 40.0}, {"member": "GaF3", "ωB97M-V": 14.6, "PBE0-D3(BJ)": 13.3, "r²SCAN-D4": 15.5, "ωB97M(2)": 13.6, "CCSD(T)": 10.3}, {"member": "InF3", "ωB97M-V": 20.6, "PBE0-D3(BJ)": 18.5, "r²SCAN-D4": 21.7, "ωB97M(2)": 18.4, "CCSD(T)": 14.4}, {"member": "PF3", "ωB97M-V": 18.8, "PBE0-D3(BJ)": 15.7, "r²SCAN-D4": 20.5, "ωB97M(2)": 18.3, "CCSD(T)": 18.0}, {"member": "AsF3", "ωB97M-V": 18.0, "PBE0-D3(BJ)": 15.8, "r²SCAN-D4": 20.3, "ωB97M(2)": 17.0, "CCSD(T)": 13.4}, {"member": "SbF3", "ωB97M-V": 27.3, "PBE0-D3(BJ)": 25.6, "r²SCAN-D4": 30.1, "ωB97M(2)": 26.1, "CCSD(T)": 22.7}, {"member": "BiF3", "ωB97M-V": 27.5, "PBE0-D3(BJ)": 25.9, "r²SCAN-D4": 29.9, "ωB97M(2)": 26.0, "CCSD(T)": 22.0}], "agreement": {"margin": 4.0, "all methods": {"on_each_member's_sign": {"agree": 11, "disagree": 0}, "on_each_pair's_order": {"agree": 45, "disagree": 0, "too_close_to_tell": 10}}, "PBE0-D3(BJ) against ωB97M-V": {"on_each_member's_sign": {"agree": 11, "disagree": 0}, "on_each_pair's_order": {"agree": 48, "disagree": 0, "too_close_to_tell": 7}, "mean_difference": -1.17, "mean_absolute_difference_as_percent_of_the_mean_size": 4.7, "mean_absolute_difference_in_changes_between_members_as_percent_of_their_mean_size": 7.0}, "r²SCAN-D4 against ωB97M-V": {"on_each_member's_sign": {"agree": 11, "disagree": 0}, "on_each_pair's_order": {"agree": 49, "disagree": 0, "too_close_to_tell": 6}, "mean_difference": 2.42, "mean_absolute_difference_as_percent_of_the_mean_size": 7.8, "mean_absolute_difference_in_changes_between_members_as_percent_of_their_mean_size": 7.3}, "ωB97M(2) against ωB97M-V": {"on_each_member's_sign": {"agree": 11, "disagree": 0}, "on_each_pair's_order": {"agree": 49, "disagree": 0, "too_close_to_tell": 6}, "mean_difference": -0.864, "mean_absolute_difference_as_percent_of_the_mean_size": 3.0, "mean_absolute_difference_in_changes_between_members_as_percent_of_their_mean_size": 4.0}, "CCSD(T) against ωB97M-V": {"on_each_member's_sign": {"agree": 11, "disagree": 0}, "on_each_pair's_order": {"agree": 46, "disagree": 0, "too_close_to_tell": 9}, "mean_difference": -3.53, "mean_absolute_difference_as_percent_of_the_mean_size": 13.2, "mean_absolute_difference_in_changes_between_members_as_percent_of_their_mean_size": 15.1}}}, {"quantity": "the saddle point's enthalpy over the separate reactants at 298 K, in kJ/mol", "methods_and_checks": ["Single points, in Gaussian bases, on PBE0-D3(BJ) structures, with shared vibrational and spin–orbit terms. CCSD(T) is in a triple-zeta basis, with MP2's correction to quadruple zeta. A member may never have been made. The check that follows covers only the members that are marked as within it. A check on 9 measured activation energies (of β-hydride elimination from alkyls of B, Al and Ga, and of the decay of SiH4, Si2H6 and GeH4) missed its marks, as only 5 gave a saddle in PBE0. With ωB97M-V added for such saddles, 9 of the same cases give one, and ωB97M-V is off by a mean of 10 kJ/mol (6.3%), and most on Si2H6, whose saddle lies under its products. Its changes between like molecules are 83% off, and too few are clear for a verdict. Any complex of the two reactants isn't calculated here. Where a Lewis acid meets a base such as NH3 or H2O, the barrier from their complex can be higher by 100 kJ/mol or more."], "members": [{"member": "BF3", "ωB97M-V": 61.5, "PBE0-D3(BJ)": 57.0, "r²SCAN-D4": 51.5, "ωB97M(2)": 67.4, "CCSD(T)": 71.0}, {"member": "AlF3", "note": "In enthalpy the saddle lies below the separate products, so parting those takes more than this barrier.", "ωB97M-V": 12.4, "PBE0-D3(BJ)": 9.1, "r²SCAN-D4": 10.4, "ωB97M(2)": 13.4, "CCSD(T)": 15.8}, {"member": "GaF3", "note": "The saddle lies below the separate reactants, which first bind to each other. In enthalpy the saddle lies below the separate products, so parting those takes more than this barrier.", "ωB97M-V": -33.5, "PBE0-D3(BJ)": -36.0, "r²SCAN-D4": -43.9, "ωB97M(2)": -31.2, "CCSD(T)": -33.4}, {"member": "PF3", "ωB97M-V": 131.8, "PBE0-D3(BJ)": 127.4, "r²SCAN-D4": 121.8, "ωB97M(2)": 139.1, "CCSD(T)": 147.7}, {"member": "AsF3", "ωB97M-V": 71.3, "PBE0-D3(BJ)": 66.1, "r²SCAN-D4": 60.3, "ωB97M(2)": 77.3, "CCSD(T)": 81.5}, {"member": "SbF3", "note": "In enthalpy the saddle lies below the separate products, so parting those takes more than this barrier.", "ωB97M-V": 26.4, "PBE0-D3(BJ)": 21.3, "r²SCAN-D4": 15.8, "ωB97M(2)": 31.1, "CCSD(T)": 31.6}, {"member": "BiF3", "note": "In enthalpy the saddle lies below the separate products, so parting those takes more than this barrier.", "ωB97M-V": 5.5, "PBE0-D3(BJ)": 0.7, "r²SCAN-D4": -5.0, "ωB97M(2)": 9.5, "CCSD(T)": 8.8}], "agreement": {"margin": 4.0, "all methods": {"on_each_member's_sign": {"agree": 6, "disagree": 1}, "on_each_pair's_order": {"agree": 20, "disagree": 0, "too_close_to_tell": 1}}, "PBE0-D3(BJ) against ωB97M-V": {"on_each_member's_sign": {"agree": 6, "disagree": 0, "too_close_to_tell": 1}, "on_each_pair's_order": {"agree": 21, "disagree": 0}, "mean_difference": -4.26, "mean_absolute_difference_as_percent_of_the_mean_size": 8.7, "mean_absolute_difference_in_changes_between_members_as_percent_of_their_mean_size": 1.8}, "r²SCAN-D4 against ωB97M-V": {"on_each_member's_sign": {"agree": 6, "disagree": 1}, "on_each_pair's_order": {"agree": 21, "disagree": 0}, "mean_difference": -9.21, "mean_absolute_difference_as_percent_of_the_mean_size": 18.8, "mean_absolute_difference_in_changes_between_members_as_percent_of_their_mean_size": 4.2}, "ωB97M(2) against ωB97M-V": {"on_each_member's_sign": {"agree": 7, "disagree": 0}, "on_each_pair's_order": {"agree": 20, "disagree": 0, "too_close_to_tell": 1}, "mean_difference": 4.46, "mean_absolute_difference_as_percent_of_the_mean_size": 9.1, "mean_absolute_difference_in_changes_between_members_as_percent_of_their_mean_size": 4.2}, "CCSD(T) against ωB97M-V": {"on_each_member's_sign": {"agree": 7, "disagree": 0}, "on_each_pair's_order": {"agree": 21, "disagree": 0}, "mean_difference": 6.8, "mean_absolute_difference_as_percent_of_the_mean_size": 13.9, "mean_absolute_difference_in_changes_between_members_as_percent_of_their_mean_size": 9.9}}}]}